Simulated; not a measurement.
{"formula": "BiTaO4", "space_group": "Pnna", "property": "the electronic and static permittivities, Born charges and optical vibrations at Γ", "method": {"name": "the dielectric response, starting from the crystal as relaxed in LDA", "program": "our DFT code", "run_in": "LDA", "as_run": ["Our DFT code calculated the response to a field and the vibrations at Γ by perturbation theory in LDA, for the relaxed crystal."], "by_quantity": ["birefringence: LDA, of the electrons alone, at long wavelengths; in size", "refractive index: LDA, of the electrons alone, at long wavelengths"], "in_general": "Perturbation theory gives the electronic permittivity and, except in most magnets, the Born charges. Where it can't take the ground state's functional, another stands in. Harmonic vibrations give the ions' part. Against measurements, r²SCAN's electronic permittivity was typically 5% off (HSE06's 2%), at worst 31% high or 66% low, and the top frequency 3%. Across 120 crystals, r²SCAN's static permittivity was typically 4% off below 20, and 21% above. Our DFT code gives the electrons' response and force constants. A repeat uses VASP. Our own scripts take slopes where runs give only forces or Berry phases, impose symmetry and sum rules, find the modes, and apply Gonze and Lee's formulas."}, "notes": ["Our DFT code calculated the response to a field and the vibrations at Γ by perturbation theory in LDA, for the relaxed crystal."], "values": {"electronic_permittivity": 6.04, "static_permittivity": 57.1, "refractive_index": 2.458, "birefringence": 0.103, "lowest_optical_vibration_at_Γ_in_cm⁻¹": 25, "highest_vibration_at_Γ_without_the_longitudinal_shift_in_cm⁻¹": 900, "highest_vibration_at_Γ_with_the_longitudinal_shift_in_cm⁻¹": 900}, "structure": {"cell": {"a": 5.596, "b": 11.638, "c": 4.921}, "sites": [["Bi", "4c", 0.25, 0, 0.2283], ["Ta", "4d", 0.6347, 0.25, 0.25], ["O", "8e", 0.0826, 0.0981, 0.9156], ["O", "8e", 0.143, 0.6934, 0.0077]], "relaxed_in": "LDA", "starting_structure": "a measured one from the Crystallography Open Database"}, "notes_on_the_results": {"notes": ["Electronic permittivity ε∞, with the ions held: 5.98 along a, 6.33 along b and 5.82 along c, with a mean of 6.04. Well below the gap and above the vibrations, the mean gives a refractive index of 2.458, and the birefringence is 0.103.", "Born charges in e, as means over directions: Bi +4.48 (principal values +3.97, +4.16 and +5.32), Ta +7.70, O1 −2.93 (principal values −4.78, −2.89 and −1.11), O2 −3.16 (principal values −5.65, −2.45 and −1.38).", "Static permittivity, with the ions free and the cell held: 31.1 along a, 108 along b and 32.0 along c, with a mean of 57.1. Of the 51.0 that the ions add to the mean, 14.1 comes from the vibration at 98 cm⁻¹ (kinetic energy 54% O, 31% Bi and 15% Ta), 10.6 from that at 25 cm⁻¹ (65% Bi and 34% O) and 4.87 from that at 104 cm⁻¹ (63% O and 32% Bi). The polar vibrations' mean frequency, weighted by what each adds and taken over inverse squares, is 52 cm⁻¹.", "Optical vibrations at Γ, without the longitudinal shift, run from 25 to 900 cm⁻¹, and number 69. The lowest one's kinetic energy is 65% Bi and 34% O, and the highest one's 100% O. With the field that a long polar wave brings, the polar vibrations reach 766 cm⁻¹ at most, so the highest frequency is still the 900 of one that isn't polar."]}, "run_times": {"this_calculation": ["Our DFT code, LDA DFPT Γ-point phonons, permittivity and Born charges with their ground state (24 atoms, 36 k-points, 192-point k-mesh for the field's response in a reduced basis): 8.4 min on 16 vCPUs (Intel Xeon)."]}}